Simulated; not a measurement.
{"formula": "Ti4Pd2Pt3", "space_group": "C2/m", "property": "relaxed structure and formation energy", "method": {"name": "r²SCAN", "program": "dft", "known_error": "On alloys and other crystals with few anions or none in our tests, it missed measured formation enthalpies by 0.05 eV per atom and volumes by 1.5% on average. Its competing phases and elements may have used any of our builds. Put on one zero, their energies agreed within 0.13 meV per atom in nine of ten, but about one magnetic run in fifty ended in another state."}, "notes": ["A learned potential took the relaxation's first steps, and DFT finished it. No distortion of lower symmetry was looked for, except any that an order of spins or orbitals brings, so the crystal may be unstable against one.", "The values with spin–orbit coupling rest on a further run, with no atom moved and the spins started along c. All the others leave it out.", "The hull is built from a list of measured and predicted phases of these elements, in the same method. Most of those were relaxed by a learned potential and then loosely by DFT, which in a few left the potential's cell as it was.", "In our tests the cohesive energies of 22 transition metals missed by 0.4 eV per atom on average, and a compound carries its elements' errors in proportion.", "The states at the Fermi level are averaged over about 0.1 eV.", "A label such as Ti1 counts that element's sites, in the structure's order.", "The formation energy is relative to ω-Ti (lower in r²SCAN than its usual form), fcc Pd (ferromagnetic in r²SCAN, unlike the real metal; the moments lower that metal by about 10 meV per Pd atom) and fcc Pt.", "Our list of phases has no other structure of this formula, so none was compared.", "r²SCAN can give a metal moments that are too large, or that the real one lacks, and can choose the wrong order."], "caution": "Some of these results are doubtful; see the notes after them.", "values": {"formation_energy_eV_per_atom": -0.833, "energy_above_hull_meV_per_atom": 54, "cohesive_energy_eV_per_atom": 5.72, "band_gap_eV": 0.0, "states_at_fermi_level_per_eV_per_atom": 0.61, "unenhanced_sommerfeld_coefficient_mJ_per_K2_per_mol_of_atoms": 1.45, "density_g_per_cm3": 11.82, "volume_Å3_per_atom": 15.44, "magnetic_order": "antiferromagnetic", "kind_of_order_is_decided_in_this_method": false, "net_moment_μB_per_formula_unit": 0.0, "formation_energy_with_spin_orbit_eV_per_atom": -0.826, "band_gap_with_spin_orbit_eV": 0.0, "states_at_fermi_level_with_spin_orbit_per_eV_per_atom": 0.63, "dimensions_of_bonding": 3, "is_polar": false, "nearest_neighbours_Å": {"Ti–Pt": 2.62, "Ti–Pd": 2.69}, "neighbours": {"Ti1": "6 Pt at 2.64 to 2.81 Å, 3 Ti (1 at 2.67 and 2 at 2.98 Å) and 3 Pd (2 at 2.71 and 1 at 3.01 Å) [cuboctahedron]", "Ti2": "4 Pt (1 at 2.62, 2 at 2.75 and 1 at 2.82 Å), 4 Pd (1 at 2.69, 2 at 2.74 and 1 at 2.80 Å) and 4 Ti (2 at 2.87 and 2 at 2.98 Å) [cuboctahedron]", "Pd": "7 Ti at 2.69 to 3.01 Å and 5 Pt (2 at 2.83, 2 at 2.84 and 1 at 2.92 Å) [cuboctahedron]", "Pt1": "8 Ti (4 at 2.75, 2 at 2.81 and 2 at 2.82 Å) and 4 Pd at 2.84 Å [cuboctahedron]", "Pt2": "6 Ti at 2.62 to 2.80 Å, 3 Pt (1 at 2.78 and 2 at 2.92 Å) and 3 Pd (2 at 2.83 and 1 at 2.92 Å) [cuboctahedron]"}, "lowest_mixture_of_other_formulas": [{"formula": "TiPt", "space_group": "P2_1/m", "share_of_atoms": 0.667, "formation_energy_eV_per_atom": -1.005, "structure_is_by_analogy": true}, {"formula": "TiPd2", "space_group": "Immm", "share_of_atoms": 0.333, "formation_energy_eV_per_atom": -0.649, "structure_is_from": "the Materials Project"}], "energy_above_that_mixture_meV_per_atom": 54}, "structure": {"cell": {"a": 8.666, "b": 4.015, "c": 8.234, "beta": 104.07}, "sites": [["Ti", "4i", 0.0236, 0, 0.346], ["Ti", "4i", 0.335, 0, 0.111], ["Pd", "4i", 0.3323, 0, 0.7832], ["Pt", "2a", 0, 0, 0], ["Pt", "4i", 0.3373, 0, 0.4296]], "relaxed_in": "r²SCAN", "before_relaxation": {"source": "a calculated one from the Alexandria database", "space_group": "C2/m", "cell": {"a": 8.731, "b": 3.985, "c": 8.364, "beta": 104.79}, "sites": [["Ti", "4i", 0.0209, 0, 0.3409], ["Ti", "4i", 0.3341, 0, 0.1108], ["Pd", "4i", 0.3319, 0, 0.7836], ["Pt", "2a", 0, 0, 0], ["Pt", "4i", 0.3385, 0, 0.4322]]}}, "notes_on_the_results": {"notes": ["The magnetic order is undecided, since the lowest states are too close to rank with confidence."]}, "run_times": {"relaxation_and_ground_state": ["The learned potential PET-MAD, first guess at the structure, which DFT may not use (9 atoms): 14 s on 4 vCPUs (AMD EPYC).", "r²SCAN single point, 2 runs (9 atoms): 16 s (72 k-points, spin-polarised) and 16 s (240 k-points, light settings) on 4 vCPUs (AMD EPYC).", "r²SCAN single point, 24 runs (spin-polarised): from 8 s (9 atoms, 240 k-points, light settings) to 63 s (18 atoms, 392 k-points) on 16 vCPUs, summing to 9.0 min.", "r²SCAN relaxation, 4 runs (spin-polarised, 6 steps): from 29 s (9 atoms, 300 k-points) to 64 s (18 atoms, 160 k-points) on 16 vCPUs (AMD EPYC), summing to 3.1 min.", "r²SCAN single point, 6 runs (18 atoms, spin-polarised, light settings): from 28 s to 3.8 min (both of those: 120 k-points) on 16 vCPUs (AMD EPYC), summing to 9.2 min.", "r²SCAN single point with band energies (18 atoms, 392 k-points, bands at 239 k-points, spin-polarised): 2.1 min on 16 vCPUs (AMD EPYC).", "r²SCAN single point with density of states (18 atoms, 80 k-points, 640-point k-mesh for the density of states, spin-polarised): 32 s on 16 vCPUs (AMD EPYC).", "r²SCAN+SOC single point with density of states (18 atoms, 80 k-points, 640-point k-mesh for the density of states): 2.6 min on 16 vCPUs (AMD EPYC).", "Together these used 7.1 vCPU-hours."]}}